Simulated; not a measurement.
{"formula": "LaNbO4", "space_group": "I4_1/a", "property": "point defect", "of": {"defect": "interstitial Nb"}, "method": {"name": "DD-RSH-CAM supercell at one k-point, with the atoms held where r²SCAN left them after a search in PBEsol, and corrected for its size", "program": "VASP 6.6.1, with our DFT code for the band gap and the permittivities, and pydefect 0.10.1 for the correction", "known_error": "This sort of defect wasn't checked systematically, but donors' levels deeper than 0.1 eV were 0.4 eV from measured ones on average, and anion vacancies' 0.2 eV."}, "notes": ["Charges from +5 to −1 were calculated, in a supercell of 60 atoms whose images lie 10.3 Å apart. There, at one mean-value k-point, away from Γ, VASP relaxed 17 defect structures with PBEsol, and then, with r²SCAN, the best at each charge that the defect held. A relaxation stops, often at its first step in the second functional, once it is predicted to gain under 4 meV more in the first or 8 meV in the second, and that gain is counted. One that runs out of steps may have up to 50 meV left. The size correction (after Kumagai and Oba) uses a static permittivity of 13.6 to 18.4 by axis.", "Each charge's spin was chosen in PBEsol, at a k-point that splits degenerate levels, so a higher one may be the true one. Only its likeliest places were calculated, so a lower one may have been missed. Only the nearest neighbours are listed, so longer bonds may be left out.", "The remaining notes are on the crystal's structure and ground state.", "In a wide-gap oxide of Ti, V, Nb, Ta, Mo or W, the gap in r²SCAN is typically 0 to 15% below the measured edge of absorption, by our tests."], "caution": "Some of these results are doubtful; see the notes after them.", "values": {"host_band_gap_eV": 7.05, "stable_charges": [5, 4, 3, 2, 1, 0, -1], "transition_levels": [{"charges": "+5/+4", "above_valence_band_eV": 3.19, "below_conduction_band_eV": 3.86}, {"charges": "+4/+3", "above_valence_band_eV": 3.25, "below_conduction_band_eV": 3.8}, {"charges": "+3/+2", "above_valence_band_eV": 4.05, "below_conduction_band_eV": 3.0}, {"charges": "+2/+1", "above_valence_band_eV": 4.38, "below_conduction_band_eV": 2.67}, {"charges": "+1/0", "above_valence_band_eV": 5.28, "below_conduction_band_eV": 1.77}, {"charges": "0/-1", "above_valence_band_eV": 5.55, "below_conduction_band_eV": 1.5}]}, "structure": {"origin_choice": 2, "cell": {"a": 5.406, "c": 11.625}, "sites": [["La", "4a", 0, 0.25, 0.125], ["Nb", "4b", 0, 0.25, 0.625], ["O", "16f", 0.1609, 0.0067, 0.7109]], "relaxed_in": "r²SCAN", "starting_structure": "a calculated one from the Materials Project"}, "ground_state": {"method": "r²SCAN", "program": "our DFT code", "energy_above_hull_meV_per_atom": 0, "magnetic_order": "none"}, "notes_on_the_results": {"notes": ["VASP then ran DD-RSH-CAM on seven of the defect's structures and on the perfect cell, with the atoms held. Those are the states that were stable in r²SCAN or might become so, and the hybrid hasn't tested any other charge. The valence-band top is the perfect cell's highest level, moved by r²SCAN's step from its k-point to the true top, and the gap of 7.0 eV is DD-RSH-CAM's by our DFT code. DD-RSH-CAM's share of exact exchange falls from 100% at short range to 23% at long range, which is the inverse of the crystal's electronic permittivity, and is half way between at 0.3 Å. Where a band edge is made of d levels whose shell isn't full, DD-RSH-CAM's gap can be far too wide: by 1 to 3 eV in the monoxides from MnO to NiO (Liu et al., 2020, J. Phys.: Condens. Matter 32, 015502). In our tests it is 0.7 eV too wide in TiO₂, whose shell is empty, and in LiCoO₂, whose cobalt has no moment, it is 6.5 eV where HSE06 gives 4.2.", "As the Fermi level rises through the gap, the defect's charge goes from +5 to +4, then +3, then +2, then +1, then 0, then −1. (+5/+4) lies 3.19 eV above the valence-band top and 3.86 eV below the conduction-band bottom. (+4/+3) lies 3.25 eV above the valence-band top and 3.80 eV below the conduction-band bottom. (+3/+2) lies 4.05 eV above the valence-band top and 3.00 eV below the conduction-band bottom. (+2/+1) lies 4.38 eV above the valence-band top and 2.67 eV below the conduction-band bottom. (+1/0) lies 5.28 eV above the valence-band top and 1.77 eV below the conduction-band bottom. (0/−1) lies 5.55 eV above the valence-band top and 1.50 eV below the conduction-band bottom.", "Counting from the valence-band top, the study from r²SCAN's energies, in HSE06's gap of 5.8 eV, has (+5/+4) at 2.43 eV; (+4/+3) at 2.50 eV; (+3/+2) at 3.26 eV; (+2/+1) at 3.44 eV; (+1/0) at 4.28 eV; (0/−1) at 4.62 eV. That puts (+5/+4) 3.35 eV, (+4/+3) 3.28 eV, (+3/+2) 2.52 eV, (+2/+1) 2.34 eV, (+1/0) 1.49 eV and (0/−1) 1.16 eV below HSE06's conduction-band bottom.", "At a charge of +3, it has 6 O at 2.04 to 2.15 Å. At a charge of +2, with one unpaired electron and 63% of the atoms' spin on one Nb, it has 6 O at 2.05 to 2.20 Å. At a charge of +4, with one unpaired electron and 86% of the atoms' spin on two Nb, it has 6 O at 2.04 Å. At a charge of +1, it has 6 O at 2.06 to 2.27 Å. At a charge of +5, it has 6 O at 1.97 to 2.04 Å, and one Nb atom has moved 0.8 Å away from it.", "At a charge of +5, DD-RSH-CAM leaves a force of 0.7 eV/Å, net of any in the perfect cell, on an atom, so that state might gain up to some tenths of an eV by relaxing.", "Where Nb has a partly filled d or f shell, its levels are less sure, since its structures and spins are r²SCAN's, and a hybrid too can misplace such a shell. At a charge of +5 the correction for the cell's size is 3.9 eV. It takes the charge as a point, and hasn't been tested here at so high a charge, so what rests on that state is less sure than usual.", "The charge +4 is stable by only 0.03 eV, which is within this method's error, so it may not be stable at all."]}, "run_times": {"this_property": ["Our DFT code, r²SCAN DFPT permittivity and Born charges with their ground state (12 atoms, 75 k-points, further k-points of its own for the field's response): 6 s on 16 vCPUs (AMD EPYC).", "Our DFT code, RPA@r²SCAN dielectric matrix at one q-point with its ground state (12 atoms, 4 k-points, 709 empty bands, 150 eV screening cutoff): 10 s on 16 vCPUs (AMD EPYC).", "Our DFT code, DD-RSH-CAM single point (12 atoms, 32 k-points): 19 s on 16 vCPUs (AMD EPYC).", "Our DFT code, DD-RSH-CAM's screened stand-in single point with band energies (12 atoms, 32 k-points, bands at 4 k-points): 41 s on 16 vCPUs (AMD EPYC).", "Our DFT code, r²SCAN single point (12 atoms, 75 k-points): 7 s on 4 vCPUs (AMD EPYC).", "Our DFT code, HSE06 single point with band energies (12 atoms, 32 k-points, bands at 4 k-points): 38 s on 16 vCPUs (AMD EPYC).", "Our DFT code, r²SCAN single point with band energies (12 atoms, 128 k-points, bands at 4 k-points): 9 s on 4 vCPUs (AMD EPYC).", "Our DFT code, r²SCAN DFPT Γ-point phonons, permittivity and Born charges with their ground state (12 atoms, 75 k-points, further k-points of its own for the field's response): 29 s on 16 vCPUs (AMD EPYC).", "pydefect, finite-size charge corrections, 27 runs: 2 to 5 s each on 4 vCPUs (AMD EPYC), summing to 77 s.", "Its runs, timed or not, include those on the perfect crystal, and the semilocal search for the defect's structures."]}}